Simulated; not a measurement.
{"formula": "ScCrSi", "space_group": "Pnma", "property": "magnetic ordering temperature, exchange couplings and magnons", "method": {"name": "r²SCAN linear response, with a classical Monte Carlo", "program": "The DFT code and UppASD 6.0.2"}, "notes": ["The spins are turned slightly, with all the electrons free to relax, and the energy is mapped on E = −Σ J e·e over pairs of unit vectors, so a positive J favours parallel spins.", "The model leaves out anisotropy, which can hold a collinear order against a small gain.", "The Curie–Weiss temperature is much rougher than an ordering temperature, and can have the wrong sign where couplings compete.", "A coupling's neighbours are the number of such pairs that an atom of its first site has, on average.", "The remaining notes are on the crystal's structure and ground state.", "r²SCAN puts the magnetic metals Cr, Fe and Co too low in energy beside many of their compounds, so one that has been made can seem unstable, most of all where that element is among its competing phases.", "r²SCAN can give a metal moments that are too large, or that the real one lacks, and can choose the wrong order.", "r²SCAN's large moments on Cr made several metals' volumes over 5% too large in our tests."], "caution": "Some of these results are doubtful; see the notes after them.", "structure": {"cell": {"a": 6.71, "b": 3.908, "c": 7.79}, "sites": [["Sc", "4c", 0.0356, 0.25, 0.1795], ["Cr", "4c", 0.1269, 0.25, 0.5556], ["Si", "4c", 0.2567, 0.25, 0.8704]], "relaxed_in": "r²SCAN", "starting_structure": "a calculated one from the Alexandria database"}, "values": {"neel_temperature_K": null, "mean_field_temperature_K": null, "curie_weiss_temperature_K": -1350, "model_keeps_the_order": false, "magnon_bandwidth_meV": null, "mean_spins_with_what_they_induce_μB": {"Cr": 3.46}, "chief_couplings": [{"pair": "Cr–Cr", "distance_Å": 2.73, "neighbours": 2, "spins": "opposed", "J_meV": -169.5}, {"pair": "Cr–Cr", "distance_Å": 3.91, "neighbours": 2, "spins": "parallel", "J_meV": -29.6}, {"pair": "Cr–Cr", "distance_Å": 4.52, "neighbours": 2, "spins": "parallel", "J_meV": 22.3}, {"pair": "Cr–Cr", "distance_Å": 4.66, "neighbours": 4, "spins": "opposed", "J_meV": 14.1}, {"pair": "Cr–Cr", "distance_Å": 5.44, "neighbours": 2, "spins": "opposed", "J_meV": -11.9}, {"pair": "Cr–Cr", "distance_Å": 5.82, "neighbours": 2, "spins": "parallel", "J_meV": -12.1}]}, "ground_state": {"method": "r²SCAN", "program": "dft", "energy_above_hull_meV_per_atom": 20, "magnetic_order": "antiferromagnetic"}, "notes_on_the_results": {"notes": ["In this calculation it is a metal.", "All of one atom's couplings add up to: Cr +292 meV. In such a sum each counts as positive where it favours this order. The model fades them out between 12 and 24 Å, and each sum is of the faded ones, though the chief couplings are given whole. In the model, parallel spins lie 321 meV per spin above this order, with the structure held.", "Cooled in UppASD, the model ends in a spiral or canted state, 8.9 meV per spin below this order. That gain is 5.7% of the cooled state's energy. In that state the Cr–Cr pairs at 4.52 Å that are parallel in this order have a mean cosine of −1.00, and the Cr–Cr pairs at 4.66 Å that are opposed in this order have a mean cosine of +0.90.", "In a classical Monte Carlo (UppASD) the cooled state orders at 324 K, against 1200 K in mean field. Since that state isn't the collinear order that was calculated, neither of its temperatures is given as a value. Couplings from small turns may not hold so far from the calculated order, so they suggest only that turning some spins would lower it.", "The response is on a k-mesh of 500 points, with a smearing of 0.1 eV.", "A metal's distant couplings converge slowly. In our test on 142 metals of up to 16 atoms, by the force theorem, a k-mesh 1.5 times as fine, with the couplings faded out by 36 Å, changed the mean-field temperature by a median 1%. It changed those stiffnesses and magnon speeds that we would give as values by a median 3%, and one in ten by over 14%, and it reversed the order's stability against small turns in 9 of the metals.", "The remaining notes are on the crystal's structure and ground state.", "The crystal lies 20 meV per atom above another structure of this formula, one from our own calculations in space group P4/nmm."]}, "run_times": {"this_property": ["r²SCAN single point (12 atoms, 72 k-points, spin-polarised, light settings): 24 s on 4 vCPUs (Intel Xeon).", "r²SCAN single point with exchange couplings (12 atoms, 500 k-points, spin-polarised): 6.8 min on 16 vCPUs (Intel Xeon).", "UppASD, classical Heisenberg Monte Carlo temperature scan with the model's ground state (4 spins and 2,264 couplings per cell, supercells of some thousands of spins): 7.2 min on 4 vCPUs (AMD EPYC).", "Together these used 2.3 vCPU-hours."]}}